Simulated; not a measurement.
{"formula": "Sr2AgAuAs2", "space_group": "P-6m2", "property": "orbital make-up of the electronic states", "method": {"name": "r²SCAN+rVV10, with Löwdin's projections of the states", "program": "our DFT code", "known_error": "In our tests on 61 crystals, our DFT code and VASP agreed within 0.05 eV on a centre and 1 point on a share nine times in ten, but another choice of orbitals often changes a share by 10 to 60% of itself, and typically moves a centre by 0.1 eV, or by 0.3 for an early metal's d and 0.7 for a metal's p."}, "notes": ["Our DFT code projects the states on free atoms' orbitals, made orthogonal by Löwdin's method, and our own script averages over energy, so counts and shares are approximate.", "A shell's centre is the mean energy of the middle 80% of its filled states, over all its element's atoms, and its marks are the means around their 10% and 90% points. Its count includes its share of the bonds, so a formally empty shell has one too.", "Energies are from the Fermi level, and states are counted down to −12 eV, or −17 for As 4s and As 4p. A shell may have gaps between its marks, so its centre is a mean and needn't be a level. Weight in a distant band can pull a mark far out, and the centre too.", "Densities of states are of both spins, and are converged to about 5%, except beside narrow peaks and in dips. Those at the Fermi level are averaged over about 0.1 eV, so beside a steep edge they take in its tail.", "The rest of the states lies in shells that aren't named, such as most elements' outer s, or in no orbital, as between the atoms. Most metals' empty p shells aren't projected on, so their neighbours' counts and shares take in part of that weight.", "The empty d shell of Sr is projected on for the shares, and not for the counts.", "The d shell of Sr is wide enough to take in part of the neighbours' states, so its weight at the Fermi level can be too high.", "These states are calculated without spin–orbit coupling, which would split Au 5d."], "values": {"filled_shells": {"Ag 4d": {"electrons_per_atom": 9.8, "centre_eV": -5.57, "lower_mark_eV": -6.1, "upper_mark_eV": -4.4}, "Au 5d": {"electrons_per_atom": 9.7, "centre_eV": -5.33, "lower_mark_eV": -6.4, "upper_mark_eV": -3.9}, "As 4s": {"electrons_per_atom": 1.8, "centre_eV": -11.43, "lower_mark_eV": -12.0, "upper_mark_eV": -7.0}, "As 4p": {"electrons_per_atom": 4.5, "centre_eV": -3.08, "lower_mark_eV": -6.2, "upper_mark_eV": -1.5}}, "states_at_the_fermi_level_per_eV_per_atom": 0.019, "mean_states_per_eV_per_atom_in_ranges_from_the_fermi_level": {"−1.5 to 0 eV": 0.12, "−0.3 to 0 eV": 0.022, "0 to 0.3 eV": 0.017, "0 to 1.5 eV": 0.38}, "shares_at_the_fermi_level_percent": {"As 4p": 60, "Au 5d": 11, "Sr 4d": 10, "Ag 4d": 5, "As 4s": 2, "the rest": 11}, "states_at_the_fermi_level_per_eV_per_atom_of_its_element": {"Sr 4d": 0.006, "Ag 4d": 0.006, "Au 5d": 0.013, "As 4s": 0.001, "As 4p": 0.034}}, "structure": {"cell": {"a": 4.493, "c": 8.368}, "sites": [["Sr", "2g", 0, 0, 0.2505], ["Ag", "1c", "1/3", "2/3", 0], ["Au", "1f", "2/3", "1/3", 0.5], ["As", "1d", "1/3", "2/3", 0.5], ["As", "1e", "2/3", "1/3", 0]], "relaxed_in": "r²SCAN+rVV10", "starting_structure": "a calculated one from the Open Quantum Materials Database"}, "ground_state": {"method": "r²SCAN+rVV10", "program": "our DFT code", "energy_above_hull_meV_per_atom": 1, "magnetic_order": "none"}, "notes_on_the_results": {"notes": ["Within 1.5 eV of the Fermi level the density of states, per eV and atom and averaged over about 0.1 eV, is highest (0.81) at +0.90 eV. It stays above half of that from +0.63 to +1.33 eV. Within 1.5 eV of the Fermi level it is lowest (0.013) at +0.05 eV."]}, "run_times": {"this_property": ["Our DFT code, r²SCAN+rVV10 single point with density of states, 2 runs (6 atoms, 405 k-points, 2,312-point k-mesh for the density of states): 17 s each on 16 vCPUs (AMD EPYC).", "Of these, the runs added for the analysis of the shells (methods run: r²SCAN+rVV10) used 4.5 vCPU-minutes.", "Of these, the runs added for the analysis of the Fermi level (methods run: r²SCAN+rVV10) used 4.5 vCPU-minutes.", "A calculation may also rest on runs that weren't added for it."]}}